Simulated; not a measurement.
{"formula": "Co3O4", "space_group": "Fd-3m", "property": "the optical frequencies, with the atoms that move in each", "method": {"name": "lattice dynamics at Γ, starting from the crystal as relaxed in LDA", "program": "our DFT code", "run_in": "LDA", "as_run": ["Our DFT code calculated the vibrations at Γ by perturbation theory in LDA, for the relaxed crystal, in its magnetic order."], "in_general": "The harmonic frequencies at the zone centre of the primitive cell are calculated in the ground state's own method and magnetic order, for a metal or an insulator. They leave out the longitudinal shift, anharmonicity and the rest of the zone, so they can't show that a crystal is stable. Against 15 or more crystals' measurements, r²SCAN's and HSE06's highest frequency was typically 2 or 3% off, more if soft. Our DFT code gives the force constants, or VASP the forces on displaced atoms, from which our own scripts take them. The scripts impose the crystal's symmetry and the acoustic sum rule, and find the modes.", "caveats": ["The ground state's runs didn't search the filling of the open d or f shell, so a state of lower energy, perhaps with a gap, may have been missed."]}, "notes": ["Our DFT code calculated the vibrations at Γ by perturbation theory in LDA, for the relaxed crystal, in its magnetic order."], "values": {"lowest_optical_vibration_at_Γ_in_cm⁻¹": 187, "highest_vibration_at_Γ_without_the_longitudinal_shift_in_cm⁻¹": 658}, "structure": {"origin_choice": 2, "cell": {"a": 7.89}, "sites": [["Co", "8a", 0.125, 0.125, 0.125], ["Co", "16d", 0.5, 0.5, 0.5], ["O", "32e", 0.2619, 0.2619, 0.2619]], "relaxed_in": "LDA", "starting_structure": "a measured one from the Crystallography Open Database"}, "notes_on_the_results": {"notes": ["Optical vibrations at Γ in cm⁻¹, each with the element that has the largest share of its kinetic energy: 187 (×3, 92% Co), 220 (×3, 84% Co), 231 (×3, 81% Co), 346 (×2, 94% Co), 370 (×3, 94% Co), 442 (×3, 100% O), 449 (98% Co), 475 (×2, 100% O), 504 (×3, 95% O), 519 (×3, 81% O), 536 (×2, 94% O), 537 (×3, 66% O), 592 (×3, 97% O), 620 (×3, 86% O), 644 (100% O), 658 (98% O). In a polar crystal these are the transverse frequencies.", "Each element's frequency in cm⁻¹, if one of its atoms moved in every primitive cell, all in step, with the other atoms held, as a root mean square over sites and directions: Co 324 and O 519. The root mean square of all the frequencies at Γ, with the three acoustic ones as zero, is 446 cm⁻¹."]}, "run_times": {"this_calculation": ["Our DFT code, LDA DFPT Γ-point phonons with their ground state (14 atoms, 9×9×9 k-mesh, spin-polarised): 7.1 min on 16 vCPUs (AMD EPYC)."]}}